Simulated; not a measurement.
{"formula": "WPt3", "space_group": "Pmmn", "property": "plasma frequency and Fermi velocity", "method": {"name": "r²SCAN", "program": "The DFT code and BoltzTraP2 26.3.1", "known_error": "In our tests on 28 metals, its plasma frequencies missed the measured ones by 13% in the median and were mostly too high, most of all in the magnets Fe and FeSn, at 1.7 and 2.6 times the measured."}, "notes": ["BoltzTraP2 interpolated the bands from 720 irreducible k-points. The sums over the Fermi surface are at 300 K, without spin–orbit coupling. The plasma frequency is Drude's, unscreened. All electrons are taken to have one mean free path λ, which isn't calculated. Correlations that make electrons heavier are left out."], "caution": "The crystal's structure or ground state is in some doubt; see the notes after the results.", "values": {"plasma_frequency_eV": 3.86, "rms_fermi_velocity_1e5_m_per_s": 3.81, "resistivity_times_mean_free_path_1e-16_ohm_m2": 14.0, "lowest_plasma_frequency_eV": 2.12, "highest_plasma_frequency_eV": 5.46, "resistivity_times_mean_free_path_along_best_axis_1e-16_ohm_m2": 6.98, "resistivity_times_mean_free_path_along_worst_axis_1e-16_ohm_m2": 41.7}, "structure": {"origin_choice": 2, "cell": {"a": 4.574, "b": 5.488, "c": 4.85}, "sites": [["W", "2a", 0.25, 0.25, 0.1619], ["Pt", "2b", 0.25, 0.75, 0.1451], ["Pt", "4e", 0.25, 0.5007, 0.6617]], "relaxed_in": "r²SCAN", "starting_structure": "a calculated one from the Alexandria database"}, "ground_state": {"method": "r²SCAN", "program": "dft", "energy_above_hull_meV_per_atom": 15, "magnetic_order": "none"}, "notes_on_the_results": {"notes": ["The plasma frequency is 5.46 eV along b, 3.22 along a and 2.12 along c, with a root mean square of 3.86. On their own k-mesh, these sums have 0.60 states per eV and atom at the Fermi level.", "The resistivity times λ is 6.98 × 10⁻¹⁶ Ω m² along b, 21.4 along a and 41.7 along c, with a harmonic mean of 14.0.", "The remaining notes are on the crystal's structure and ground state.", "Learned potentials relaxed some other structures of this formula and put them higher, and DFT didn't calculate them, so one may still be lower."]}, "run_times": {"this_property": ["r²SCAN single point with band energies (8 atoms, 360 k-points, bands at 112 k-points): 12 s on 4 vCPUs (AMD EPYC).", "r²SCAN single point with band energies, 4 runs (8 atoms, 360 k-points): from 9 s (bands at 288 k-points) to 16 s (bands at 320 k-points) on 16 vCPUs (AMD EPYC), summing to 51 s.", "BoltzTraP2, band interpolation and Boltzmann transport, 3 runs (8 atoms, 5 bands): from 3 s (112 irreducible k-points) to 6 s (720 irreducible k-points) on 4 vCPUs (Intel Xeon), summing to 13 s.", "Together these used 15 vCPU-minutes."]}}